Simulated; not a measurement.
{"material": "amorphous SiO₂/largely crystalline HfO₂ with an oxide layer of 50% Ge and 50% Pm", "family": "dipole layers between amorphous silica and largely crystalline hafnia", "design": {"dopant": "Pm", "codopant": "Ge", "share": 50}, "added_cations_1e14_per_cm2": {"Ge": 3.63, "Pm": 3.63}, "method": "Learned potentials made this structure. NEP89 quenched the two films, and PET-MAD relaxed them, and then, with every mass set to 25 u, melted the middle of the stack at 5000 K, held it at 3200 K for 4.5 ps, cooled it to 1400 K in 9 ps and then to 100 K, and relaxed it. r²SCAN in our DFT code at 500 eV (PAW, Γ point, dipole correction) then relaxed it for up to 12 steps, towards 0.12 eV/Å. Atoms tagged 0 stayed where the potentials put them, and those tagged 2 moved as one body. The undoped stacks' and crystalline oxides' values were calculated beforehand in our DFT code, with the same PAW files. A threshold shift is the vacuum step of a blank, which is the same stack with a layer of HfO₂, less this stack's. The learned potential is poor for open 4f shells, so it melted La in place of Pm, and only the DFT relaxation tells the two apart. There Pm is trivalent, with its 4f electrons held in the core, so their levels are left out of the gap.", "check_against_measurements": "This method missed its check: for six elements, differences between mean shifts were 0.32 V off, where 0.25 was allowed and predicting no change gives 0.44. That supports a large change's direction, and not its size. The other quantities are unchecked. No measured shift was compared for Ge. No measured shift was compared for Pm.", "limits": "There is no silicon channel, gate metal or fixed charge, and the layer was put at the interface by hand. The potentials have no explicit long-range electrostatics. PET-MAD's energies favour large dipoles more than r²SCAN's do, so it probably exaggerates differences between layers. The slab's free faces can set its gap. The melt's height is fixed by an assumed volume for each oxide, which the added thickness mostly repeats.", "note": "This is one small glass. Its step scatters from glass to glass by 0.6 to 1.2 V, depending on the layer, so only the mean of many is a prediction. A state's shares are as our DFT code divides it among the atoms, and another division would give other shares.", "caution": "Some of these results are doubtful; see the notes after them.", "zero_of_the_shifts": "The blank only adds HfO₂ to HfO₂, which should shift nothing, yet its vacuum step lies 0.26 ± 0.05 V from that of the stack with no layer, for an unknown cause. So the zero of these shifts is unsure by about that much, and those from the blank were mostly more negative than the measured ones. This layer's mean shift is negative from the blank and positive from the stack with no layer, so the calculation doesn't show which way it moves a threshold.", "threshold_shift_of_all_cells_V": {"mean": -0.233, "standard_error": 0.072, "cells": 126, "mean_from_the_stack_with_no_layer": 0.036}, "r2SCAN": {"vacuum_step_hafnia_less_silica_eV": -0.672, "slab_gap_eV": 4.138, "highest_filled_state_shares": {"O": 0.95, "Si": 0.0, "Hf": 0.05, "Pm": 0.0, "Ge": 0.0}, "lowest_empty_state_shares": {"O": 0.65, "Si": 0.07, "Hf": 0.07, "Pm": 0.09, "Ge": 0.11}, "threshold_shift_V": -0.618, "largest_force_left_eV_per_angstrom": 0.63, "dopants": {"Ge": {"effective_coordination_number": 3.9, "oxygen_bond_angstrom": 1.761, "share_of_its_oxygens_on_Si": 0.2, "share_of_its_oxygens_on_Hf": 0.47}, "Pm": {"effective_coordination_number": 4.73, "oxygen_bond_angstrom": 2.328, "share_of_its_oxygens_on_Si": 0.44, "share_of_its_oxygens_on_Hf": 0.39}}, "Si_O_Si_bridges": 43, "oxygens_on_one_Si": 10, "O_O_bonds": 0}, "structure_from_the_learned_potentials": {"cell_angstrom": [10.5, 10.5, 29.0], "elements": "O Si O Si O O O Si Si Si Si O O O O O O O Si O O O O O O O O Si Si O O O Si Si Si Si O O O O O Si O Si Si O O Si O O O Si Si Si O O Si O O O O O O O O O O Si Si O O Si O O O Hf Hf O O O O Hf Hf O O Hf O O O Hf Hf O Hf O O O O O O Hf Hf Hf O Hf Hf O O O O O O O O O Hf Hf Hf O O O O Hf Hf O O O Hf O O Hf O Hf Hf O Hf O O O O Hf O O O O O O O O O Pm O O Pm O O O Pm Ge O Ge Pm O O Ge Ge O", "tags": "0001110010001000011100110010001011000011000011100001111111001111101111101221112211222212211111211122221112111111111222212222221111212121221222221111111111111111111111", "positions_angstrom": [[5.39, 8.342, 5.67], [2.246, 3.444, 5.754], [2.34, 6.485, 7.738], [2.079, 8.453, 11.396], [9.205, 5.258, 10.549], [5.47, 9.798, 12.422], [1.194, 2.421, 5.036], [0.856, 8.887, 6.252], [7.867, 4.511, 9.929], [4.861, 2.137, 6.368], [2.404, 6.354, 6.109], [0.125, 1.775, 7.362], [9.255, 9.715, 10.659], [1.341, 10.381, 5.815], [5.27, 7.155, 7.986], [6.27, 3.005, 6.38], [5.158, 4.375, 8.229], [3.22, 3.692, 9.877], [2.008, 1.063, 10.947], [4.207, 5.557, 11.415], [3.773, 2.955, 5.462], [7.704, 4.504, 8.264], [5.962, 7.214, 12.369], [9.254, 5.485, 13.563], [3.962, 6.274, 5.74], [1.108, 8.76, 7.85], [2.512, 7.859, 9.945], [6.443, 4.4, 7.233], [5.823, 9.786, 6.284], [7.312, 9.922, 5.695], [7.227, 0.577, 9.948], [1.628, 7.661, 5.514], [5.754, 5.633, 11.901], [6.749, 1.91, 10.701], [0.986, 2.712, 8.342], [5.941, 8.342, 8.841], [6.418, 5.698, 6.241], [5.719, 9.681, 7.912], [1.655, 9.982, 11.087], [9.445, 4.464, 15.95], [4.353, 1.982, 7.92], [0.433, 1.247, 5.858], [5.031, 0.62, 5.81], [8.786, 10.09, 6.248], [0.316, 9.631, 14.876], [5.126, 8.448, 10.216], [3.432, 8.279, 12.272], [1.553, 7.498, 8.752], [9.752, 8.802, 5.985], [9.444, 0.815, 5.396], [1.853, 4.984, 5.419], [2.981, 4.47, 11.301], [0.242, 5.182, 9.975], [4.972, 8.4, 11.815], [1.036, 1.794, 11.995], [3.639, 1.062, 11.325], [4.774, 0.764, 12.467], [5.556, 2.678, 10.036], [0.121, 3.906, 8.989], [8.699, 10.322, 7.863], [7.522, 8.417, 9.248], [6.682, 5.409, 10.568], [6.168, 1.636, 12.21], [0.272, 6.645, 9.27], [1.632, 1.672, 9.46], [2.088, 3.343, 7.353], [1.453, 5.046, 11.039], [8.272, 9.912, 9.398], [4.457, 3.17, 9.004], [7.975, 3.008, 10.652], [0.849, 7.628, 11.977], [5.295, 6.881, 6.384], [9.32, 8.011, 18.621], [7.733, 0.638, 23.96], [7.405, 9.388, 22.146], [4.853, 6.042, 19.823], [7.406, 0.633, 18.246], [2.906, 7.411, 16.79], [10.174, 0.642, 23.909], [4.876, 9.394, 21.95], [9.858, 9.38, 13.556], [1.689, 4.155, 18.507], [1.043, 4.138, 22.435], [2.482, 4.136, 23.961], [4.923, 7.642, 23.908], [8.879, 5.888, 23.535], [1.004, 0.602, 20.223], [7.733, 4.138, 23.964], [2.156, 2.388, 22.147], [9.862, 2.387, 16.145], [7.745, 4.31, 14.462], [3.777, 0.354, 19.379], [6.955, 4.085, 18.018], [6.145, 0.66, 20.303], [2.483, 0.637, 23.961], [6.666, 4.431, 16.059], [4.668, 9.151, 15.329], [0.786, 2.384, 17.632], [7.405, 2.389, 22.148], [3.628, 5.887, 23.536], [3.628, 9.386, 23.535], [6.293, 4.139, 22.436], [5.74, 5.782, 18.085], [9.898, 5.923, 19.77], [10.258, 9.538, 19.843], [2.155, 9.388, 22.147], [10.492, 0.722, 15.14], [6.121, 7.599, 20.356], [2.338, 4.543, 16.58], [0.622, 4.355, 20.212], [0.64, 5.975, 18.174], [5.718, 4.11, 20.144], [7.852, 7.428, 16.097], [2.927, 0.881, 16.45], [4.791, 2.198, 19.851], [1.042, 0.638, 22.436], [8.879, 2.388, 23.537], [10.174, 4.143, 23.905], [10.128, 2.395, 21.951], [8.727, 0.186, 19.579], [7.734, 7.638, 23.96], [1.043, 7.638, 22.433], [8.878, 9.388, 23.536], [2.483, 7.636, 23.959], [10.127, 9.397, 21.949], [10.126, 5.896, 21.95], [5.156, 9.349, 19.786], [0.745, 7.625, 20.318], [8.39, 4.935, 19.069], [2.009, 7.489, 18.597], [2.155, 5.886, 22.146], [2.069, 0.856, 18.453], [6.292, 7.638, 22.435], [3.003, 2.718, 19.068], [6.292, 0.637, 22.434], [8.522, 2.518, 14.33], [7.406, 5.887, 22.149], [10.174, 7.643, 23.906], [3.754, 7.93, 19.451], [3.628, 2.387, 23.537], [4.878, 2.393, 21.952], [4.923, 4.142, 23.908], [4.924, 0.639, 23.907], [4.876, 5.896, 21.951], [10.471, 8.562, 16.034], [6.335, 4.701, 13.072], [6.138, 9.522, 18.099], [1.91, 9.556, 14.504], [0.788, 3.342, 14.592], [9.62, 1.104, 12.743], [3.005, 5.567, 19.197], [1.313, 9.425, 18.348], [9.231, 7.688, 12.063], [4.073, 0.992, 13.935], [8.465, 10.173, 16.852], [3.083, 3.624, 12.633], [3.213, 3.198, 14.777], [8.93, 8.475, 16.935], [4.102, 5.668, 14.923], [2.634, 6.081, 15.723], [5.606, 7.315, 16.244], [1.216, 6.259, 14.681], [5.95, 2.28, 18.228], [3.39, 10.246, 15.196], [0.068, 4.957, 14.652], [8.312, 2.399, 17.402]]}, "structure_after_r2SCAN": {"cell_angstrom": [10.5, 10.5, 29.0], "elements": "O Si O Si O O O Si Si Si Si O O O O O O O Si O O O O O O O O Si Si O O O Si Si Si Si O O O O O Si O Si Si O O Si O O O Si Si Si O O Si O O O O O O O O O O Si Si O O Si O O O Hf Hf O O O O Hf Hf O O Hf O O O Hf Hf O Hf O O O O O O Hf Hf Hf O Hf Hf O O O O O O O O O Hf Hf Hf O O O O Hf Hf O O O Hf O O Hf O Hf Hf O Hf O O O O Hf O O O O O O O O O Pm O O Pm O O O Pm Ge O Ge Pm O O Ge Ge O", "tags": "0001110010001000011100110010001011000011000011100001111111001111101111101221112211222212211111211122221112111111111222212222221111212121221222221111111111111111111111", "positions_angstrom": [[5.39, 8.342, 5.67], [2.246, 3.444, 5.754], [2.34, 6.485, 7.738], [1.961, 8.488, 11.354], [9.175, 5.254, 10.523], [5.348, 9.79, 12.473], [1.194, 2.421, 5.036], [0.856, 8.887, 6.252], [7.834, 4.561, 9.92], [4.861, 2.137, 6.368], [2.404, 6.354, 6.109], [0.125, 1.775, 7.362], [9.084, 10.02, 10.668], [1.341, 10.381, 5.815], [5.27, 7.155, 7.986], [6.27, 3.005, 6.38], [5.158, 4.375, 8.229], [3.117, 3.741, 9.783], [2.039, 1.052, 10.928], [4.121, 5.666, 11.2], [3.773, 2.955, 5.462], [7.704, 4.504, 8.264], [5.862, 7.243, 12.306], [8.8, 5.932, 13.378], [3.962, 6.274, 5.74], [1.108, 8.76, 7.85], [2.48, 7.8, 9.972], [6.443, 4.4, 7.233], [5.823, 9.786, 6.284], [7.312, 9.922, 5.695], [7.031, 0.703, 9.71], [1.628, 7.661, 5.514], [5.635, 5.69, 11.755], [6.648, 1.958, 10.628], [0.986, 2.712, 8.342], [5.941, 8.342, 8.841], [6.418, 5.698, 6.241], [5.719, 9.681, 7.912], [1.636, 9.999, 10.917], [9.348, 4.634, 15.611], [4.353, 1.982, 7.92], [0.433, 1.247, 5.858], [5.031, 0.62, 5.81], [8.786, 10.09, 6.248], [0.227, 10.127, 14.558], [5.072, 8.5, 10.187], [3.305, 8.312, 12.248], [1.553, 7.498, 8.752], [9.752, 8.802, 5.985], [9.444, 0.815, 5.396], [1.853, 4.984, 5.419], [2.928, 4.542, 11.212], [0.196, 5.223, 9.937], [4.847, 8.426, 11.781], [1.201, 1.74, 12.108], [3.672, 1.041, 11.214], [4.748, 0.803, 12.425], [5.443, 2.826, 10.12], [0.121, 3.906, 8.989], [8.699, 10.322, 7.863], [7.502, 8.484, 9.307], [6.644, 5.495, 10.475], [6.185, 1.579, 12.14], [0.24, 6.64, 9.164], [1.583, 1.698, 9.488], [2.088, 3.343, 7.353], [1.4, 5.124, 11.004], [8.156, 10.039, 9.365], [4.393, 3.203, 8.986], [7.915, 3.032, 10.648], [0.618, 7.797, 11.85], [5.295, 6.881, 6.384], [8.908, 8.715, 18.146], [7.336, 1.178, 23.548], [7.008, 9.928, 21.734], [4.383, 6.625, 19.424], [7.051, 1.293, 18.121], [2.459, 7.637, 16.308], [9.776, 1.183, 23.497], [4.479, 9.935, 21.538], [9.717, 9.96, 13.283], [1.301, 4.655, 17.964], [0.645, 4.678, 22.023], [2.085, 4.677, 23.55], [4.526, 8.183, 23.496], [8.481, 6.429, 23.123], [0.641, 1.121, 19.831], [7.336, 4.678, 23.552], [1.758, 2.928, 21.735], [9.28, 2.508, 16.01], [7.494, 4.57, 14.288], [3.426, 0.899, 19.035], [6.547, 4.693, 17.822], [5.768, 1.238, 19.916], [2.086, 1.178, 23.549], [6.551, 5.195, 15.838], [4.463, 9.418, 15.453], [0.438, 2.795, 17.196], [7.008, 2.93, 21.736], [3.23, 6.428, 23.124], [3.231, 9.927, 23.123], [5.895, 4.68, 22.024], [5.346, 6.376, 17.734], [9.604, 6.412, 19.394], [9.883, 10.061, 19.438], [1.758, 9.928, 21.735], [10.55, 1.257, 14.786], [5.7, 8.136, 19.958], [2.025, 4.728, 15.937], [0.27, 4.832, 19.744], [0.222, 6.449, 17.707], [5.321, 4.682, 19.741], [7.539, 8.399, 15.493], [2.624, 1.217, 16.148], [4.352, 2.755, 19.462], [0.644, 1.179, 22.024], [8.482, 2.929, 23.125], [9.776, 4.684, 23.493], [9.73, 2.936, 21.539], [8.385, 0.8, 19.412], [7.336, 8.178, 23.549], [0.646, 8.179, 22.021], [8.481, 9.928, 23.124], [2.085, 8.177, 23.547], [9.73, 9.938, 21.537], [9.729, 6.437, 21.538], [4.8, 9.874, 19.35], [0.346, 8.131, 19.87], [7.959, 5.588, 18.811], [1.62, 7.98, 18.043], [1.758, 6.427, 21.735], [1.718, 1.348, 18.106], [5.895, 8.179, 22.023], [2.595, 3.259, 18.66], [5.895, 1.178, 22.023], [8.132, 2.687, 14.245], [7.008, 6.428, 21.737], [9.777, 8.184, 23.494], [3.379, 8.475, 18.912], [3.231, 2.928, 23.125], [4.48, 2.934, 21.541], [4.526, 4.683, 23.496], [4.526, 1.18, 23.495], [4.479, 6.437, 21.539], [10.214, 9.14, 15.709], [6.12, 4.666, 12.868], [5.986, 10.146, 17.816], [1.793, 9.884, 14.217], [0.194, 3.67, 13.549], [9.518, 1.695, 12.584], [2.587, 6.068, 18.697], [0.966, 9.944, 17.947], [9.052, 8.157, 12.119], [3.979, 1.16, 13.816], [8.437, 11.117, 16.583], [3.117, 3.714, 12.536], [2.208, 2.872, 14.318], [8.605, 9.284, 16.495], [3.983, 6.26, 14.449], [2.442, 6.304, 15.17], [5.447, 7.479, 15.758], [0.942, 6.5, 14.228], [5.529, 2.854, 17.873], [3.25, 10.485, 15.057], [-0.242, 5.248, 14.204], [7.938, 3.075, 17.352]]}, "notes_on_the_results": {"known_limit": "Where our DFT code holds a lanthanide's 4f shell in the core, it uses pslibrary's PAW files with an added f projector. That projector was set by agreement with VASP, so a repeat in VASP isn't wholly independent. "}, "run_times": ["melt and quench of 2 cells with the learned potential PET-MAD, 64 runs (166 atoms): 2,229 to 7,440 s each on 4 vCPUs (AMD EPYC, Intel Xeon).", "r²SCAN relaxation in our DFT code, 127 runs (166 atoms): 146 to 2,264 s each on 16 vCPUs (AMD EPYC, Intel Xeon).", "HSE06 single point in our DFT code, 4 runs (166 atoms): 524 to 1,050 s each on 16 vCPUs (AMD EPYC, Intel Xeon)."]}